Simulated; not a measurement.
{"step": "Co(Me-amd)2* → Co(Me-amd)* + Me-amd*", "covered_by": "N(CH3)2*, 4 in the cell, or 2.7 a nm²", "abbreviations": {"Me-amd": "N,N'-dimethylacetamidinate, C4H9N2"}, "face": "CoSi₂(111)", "about": "Part of a network of reactions for the thermal atomic layer deposition of CoSi2 on itself. The slab was cut from the crystal at rev-vdW-DF2's lattice (a = 5.349 Å), and is 10.7 Å thick, with its lowest 50% of atoms held and Si outermost. In rev-vdW-DF2 it had the lowest surface energy of 18 endings of 9 low-index faces that aren't polar, each in its smallest cell, at chemical potentials midway between those of the film's equilibria with its two neighbouring solids. In rev-vdW-DF2's tests of this slab with Cl, CO and an adatom, a finer k-mesh than the energies' moved an energy of adsorption by up to 0.02 eV (1.6%), a wider cell (where the site was the same) by 0.01 eV (1.2%), and more held layers by 0.09 eV (7.5%), where the percentages are of those energies' mean size.", "method": "Plane-wave PAW DFT in our DFT code. rev-vdW-DF2 made the structures and vibrations, from starts that learned potentials proposed, and r²SCAN+rVV10, optB88-vdW and RPBE are single points on those structures. optB88-vdW is close kin to rev-vdW-DF2, so their agreement shows little. RPBE has no dispersion, so it binds large fragments too weakly, to the slab and to each other. A star marks what is adsorbed. Energies are electronic, with no zero-point energy unless they say so. PET-MAD ran with D3 dispersion. The slab is Co48Si96, with its lowest 72 atoms held, in a cell of 1.49 nm² by 30 Å, with a dipole correction. Its k-mesh is 2×2 shifted for structures and 3×3 shifted for energies, which are extrapolated from a Gaussian smearing of 0.2 eV. Each energy had a search for lower electronic states. rev-vdW-DF2's also tested for a magnet, and the other methods have spin only where it found one. In a bond or a structure the slab's atoms are marked (s) and the layer's (l), and z is from the slab's highest atom under the layer alone. Atoms count as bonded within 1.22 times the sum of their covalent radii plus 0.1 Å, and hollows of different stacking aren't told apart. Wavenumbers are with the slab held still, so by the reduced mass the stretch of a bond to one of its atoms is too low, by up to about half where that atom is much the lighter. The layer is held still too, so the stretch of a heavy atom's bond to one of its light atoms can be several times too low. The layer's copies are spectators, and whatever the equation names is added to them. Every structure has that same count, which stay whole on the slab but are arranged anew, and its energy is taken against the layer alone, as its own search arranged it, which needn't be the lowest way. What is added can squeeze the spectators into the rest of a small cell, which can cost more than on a wide face at this coverage. Only a metal atom that is added, bare or in a complex, may bond to spectators, and not if one of its ligands is their like. Any other bond to one counts as another species, and so as another step. Whether such a layer would form, or last at a process's temperature, isn't tested here. Each reactant and product is at its lowest found, in a cell of its own with the whole layer. But Co(Me-amd)2* was sought by landing the free molecule, so a lower form may lie behind a barrier. A path may pass through such a form, and the values still count from the given one.", "the_layer_alone_in_rev-vdW-DF2": {"copies_by_their_bonds": {"N to 1 Co and 1 Si": 4}}, "search": "The learned potential PET-MAD began 32 scans, tried tops in 64 further arrangements of the spectators, and refined the lowest. DFT tried 1 of its lowest paths, and a lower one may exist. Moves between sites, of the spectators too, are taken to be faster than the step.", "known_errors": ["Against 15 barriers of small molecules on Ru, Rh, Ir and NiAl, derived from measurements (three are those of functionals that match molecular beams, one of them RPBE), the mean absolute error was 0.41 eV (46% of the mean size) in rev-vdW-DF2, 0.50 (55%) in r²SCAN+rVV10, 0.35 (39%) in optB88-vdW and 0.16 (18%) in RPBE. On average rev-vdW-DF2 put the 7 from the gas 0.56 eV (77%) too low, the 5 splittings on the surface 0.29 eV (31%) too low and the 3 recombinations 0.28 eV (22%) too high. In rev-vdW-DF2, 29 differences between them of over 0.2 eV (0.87 on average) were 58% off, and 86% had the right sign. So rev-vdW-DF2 missed our pass mark (0.2 eV and 25%, with differences under 50% off and 85% right in sign). RPBE met it. Trends between faces are barely tested. No measured case had a halogen, a precursor or a large ligand, or was on Mo or a silicide.", "In all 26 whole reactions that were checked against tabulated enthalpies (of metal halides, carbonyls and RuO₄), all four methods put the way from the gaseous precursor to the film too far uphill, by a mean 1.6 to 1.9 eV a molecule (47% to 57% of the mean size). Their spread doesn't show this error, and how it's shared among the steps is unknown.", "That check is of clean faces. Among spectators only two values were checked, water's binding among O on Ru and CO's barrier to burning among O on Rh (with 0.44 of a layer, against the measured 0.5), and the mean absolute error was 0.18 eV (20% of the mean size) in rev-vdW-DF2, 0.33 (37%) in r²SCAN+rVV10, 0.18 (21%) in optB88-vdW and 0.27 (30%) in RPBE. These are too few for a pass.", "A lower arrangement may exist. A fragment that is no step's reactant has seldom had such a start.", "Of 161 random states and tops on covered faces, a search twice as long from another seed found one lower by over 0.1 eV for 29 (18%), by 1.12 eV at most, and only a higher one for 25. It found one for 1 of the 2 that had none.", "In 14 random cases with no spin in the narrower cells, VASP's r²SCAN+rVV10 gave the saddles' heights over their two ends within 0.008 eV of this program's on average (1.0% of their mean size), and 0.04 eV at worst."], "outcome": "On the lowest proposed path DFT found no saddle, and its start relaxed straight to the products. The top is no stationary point: DFT relaxed it with its reacting coordinates held where PET-MAD's path was highest, and with springs on any other bond within the adsorbate that was about to part.", "entrance": "PET-MAD pressed the molecule through the layer onto the slab and lifted it off in several ways, and DFT relaxed only the highest point of the lowest one or two, with the height of its centre held and springs that keep its bonds from stretching far, which can raise it. A point whose layer then moved by over 0.8 Å is passed over, so the easiest way in may be lower. It lay 3.1 Å from the slab, and at -0.53 eV against the free molecule in rev-vdW-DF2. So no clear barrier over the gas was seen, but the potential may hide one further in.", "in_rev-vdW-DF2": {"apart": {"Co(Me-amd)2*": "Co to 3 Co and 4 Si; N to 1 Co; N to 1 Si (×2)"}, "along_the_path": {"top": {"eV_against_the_top_on_the_structures_mesh": 0.0, "parting_Co1–N12_Å": 2.95, "bonded": "Co to 3 Co and 4 Si; N to 1 Co and 1 Si; N to 1 Si (×2)"}, "after": {"eV_against_the_top_on_the_structures_mesh": -0.03, "parting_Co1–N12_Å": 3.0, "bonded": "Co to 3 Co and 4 Si; N to 1 Co; N to 1 Si (×2)"}}, "at_the_top": {"bonds_to_the_slab_Å": {"Co1–Si(s)": [2.17, 2.22, 2.31, 2.34], "Co1–Co(s)": [2.48, 2.57, 2.59], "N6–Co(s)": [2.1], "N6–Si(s)": [2.37], "N12–Si(s)": [1.86], "N21–Si(s)": [1.85]}, "own_bonds_Å": {"C2–N6": 1.47, "N6–C7": 1.35, "C7–C8": 1.51, "C7–N12": 1.34, "N12–C13": 1.46, "C17–N21": 1.45, "N21–C22": 1.36, "C22–C23": 1.51, "Co1–N27": 1.95, "C22–N27": 1.32, "N27–C28": 1.46}, "bader_charge_e": -1.62, "bader_charges_e": {"Co1": -0.17, "C2": 0.3, "N6": -1.11, "C7": 1.01, "C8": 0.03, "N12": -1.38, "C13": 0.32, "C17": 0.33, "N21": -1.39, "C22": 1.0, "C23": 0.01, "N27": -1.11, "C28": 0.34}, "work_function_eV": {"the_layer_alone": 3.52, "with_it": 2.79}, "wavenumbers_cm-1": "63 80 96 106 135 145 156 178 184 193 205 212 219 221 231 247 253 261 270 277 299 312 319 323 340 384 391 429 448 523 547 560 566 602 632 799 818 944 979 995 1000 1014 1039 1068 1073 1076 1100 1105 1116 1133 1144 1151 1179 1331 1346 1352 1359 1364 1380 1398 1407 1409 1412 1416 1427 1431 1435 1437 1445 1450 1454 1460 1467 1492 1542 2888 2897 2902 2922 2926 2936 2939 2954 2985 2990 3005 3009 3021 3032 3035 3040 3046 3075", "to_the_nearest_spectators_Å": ["H29–H(l) 2.03", "H20–C(l) 2.42", "H14–N(l) 2.42"], "structure_Å": "Co1 0.00 0.00 0.61; C2 -3.64 -1.28 2.32; H3 -2.95 -1.67 3.08; H4 -4.60 -1.05 2.81; H5 -3.83 -2.07 1.59; N6 -3.07 -0.12 1.63; C7 -2.60 0.86 2.43; C8 -2.81 0.73 3.92; H9 -3.86 0.51 4.15; H10 -2.21 -0.11 4.31; H11 -2.53 1.64 4.47; N12 -1.88 1.86 1.92; C13 -1.39 3.00 2.68; H14 -2.11 3.83 2.65; H15 -0.46 3.36 2.20; H16 -1.14 2.75 3.72; C17 -1.25 -3.69 2.81; H18 -1.76 -3.50 3.77; H19 -0.46 -4.45 2.98; H20 -1.98 -4.10 2.10; N21 -0.73 -2.48 2.21; C22 -0.11 -1.58 3.00; C23 0.24 -1.97 4.42; H24 -0.60 -1.80 5.11; H25 0.51 -3.03 4.48; H26 1.09 -1.38 4.79; N27 0.17 -0.39 2.51; C28 0.72 0.62 3.40; H29 1.68 0.32 3.87; H30 0.91 1.54 2.83; H31 0.02 0.86 4.23; Si(s) -0.29 -0.08 -1.59; Co(s) 0.97 -1.90 -0.82; Co(s) 0.84 1.89 -0.75; Co(s) -2.39 -0.18 -0.36; Si(s) -0.98 -2.08 0.42; Si(s) -1.35 1.85 0.14; Si(s) 2.04 0.00 -0.14; Si(s) -4.66 0.05 -0.12; H(l) 3.14 0.37 2.47; C(l) -3.13 -6.22 2.14; N(l) -4.38 4.01 1.84"}}, "notes": ["Each method takes the free molecule at its own lowest spin, with 1 unpaired electron in rev-vdW-DF2, but 3 in r²SCAN+rVV10. On the surface they all began from rev-vdW-DF2's spin, so one that favours another may bind it too weakly, by up to several tenths of an eV.", "On the clean face's lowest proposed path DFT found no saddle, as it only falls towards the products, so there is no top to compare.", "Where a top lies below the reactants or the products, the barrier is only the rise to the higher of those.", "In RPBE the reactant lies above the free molecule at this structure, so barriers and rates from that state mean little there."], "doubts": ["Some of these results are doubtful; see the notes after them."], "notes_on_the_results": {"doubts": ["In rev-vdW-DF2 1 of 4 starts of Co(Me-amd)2* didn't stay as they were. The lowest of those became Co(Me-amd)* + Me-amd*, 0.28 eV below the given state, which may be short-lived."]}, "run_times": ["a search for a fragment's layers with the learned potential PET-MAD (234 atoms): 5,157 s on 16 vCPUs (AMD EPYC).", "anneals by molecular dynamics, and relaxations with a learned potential, and not DFT (180 atoms): 103 s on one shared H100.", "relaxations with a learned potential, and not DFT (180 atoms): 1 s on one shared H100.", "rev-vdW-DF2 relaxation of a slab in our DFT code, 5 runs (180 atoms): 101 to 358 s each on 16 vCPUs (AMD EPYC, Intel Xeon).", "rev-vdW-DF2 single point on a slab in our DFT code, with a search for lower electronic states, 3 runs (180 atoms): 62 to 1,088 s each on 16 vCPUs (AMD EPYC, Intel Xeon).", "a search for a fragment's poses with the learned potential PET-MAD (175 atoms): 1,896 s on 16 vCPUs (AMD EPYC).", "a search for a step's saddles with the learned potential PET-MAD, 2 runs (175 to 211 atoms): 2,056 to 4,866 s each on 16 vCPUs (AMD EPYC).", "a search for a fragment's poses among spectators with the learned potential PET-MAD (211 atoms): 4,600 s on 16 vCPUs (Intel Xeon).", "rev-vdW-DF2 search for a saddle and its ends in our DFT code, with the learned potential PET-MAD choosing the steps (211 atoms): 3,084 s on 16 vCPUs (AMD EPYC).", "r²SCAN+rVV10 single point on a slab in our DFT code, with a search for lower electronic states (180 atoms): 347 s on 16 vCPUs (AMD EPYC).", "optB88-vdW single point on a slab in our DFT code, with a search for lower electronic states (180 atoms): 307 s on 16 vCPUs (Intel Xeon).", "RPBE single point on a slab in our DFT code, with a search for lower electronic states (180 atoms): 82 s on 16 vCPUs (AMD EPYC).", "rev-vdW-DF2 single point on a slab in our DFT code, with a search for lower electronic states (211 atoms): 417 s on 32 vCPUs (AMD EPYC).", "r²SCAN+rVV10 single point on a slab in our DFT code, with a search for lower electronic states (211 atoms): 631 s on 32 vCPUs (Intel Xeon).", "optB88-vdW single point on a slab in our DFT code, with a search for lower electronic states (211 atoms): 73 s on 32 vCPUs (AMD EPYC).", "RPBE single point on a slab in our DFT code, with a search for lower electronic states (211 atoms): 51 s on 32 vCPUs (AMD EPYC).", "a run of our DFT code that needed more memory, 5 runs (211 atoms): 1,506 to 3,729 s each on 16 vCPUs (AMD EPYC, Intel Xeon).", "rev-vdW-DF2 force constants of an adsorbate by finite differences in our DFT code, 5 runs (211 atoms): 864 to 1,067 s each on 32 vCPUs (AMD EPYC).", "rev-vdW-DF2 force constants of an adsorbate by finite differences in our DFT code (211 atoms): 2,376 s on 16 vCPUs (Intel Xeon)."]}